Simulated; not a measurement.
{"formula": "Ba2AgTe4", "space_group": "P-4m2", "property": "electric field gradients and quadrupole couplings", "method": {"name": "r²SCAN+rVV10", "program": "dft", "known_error": "In our tests on 74 crystals, 83 quadrupole couplings of various elements lay typically 10% from the measured ones, and within 25% four times in five, though small ones can be far off."}, "notes": ["The gradients are for atoms at rest. Vzz is the tensor's principal value of largest size. A coupling is the size of eQVzz/h, for the isotope's tabulated quadrupole moment Q (Stone, IAEA, INDC(NDS)-0833, 2021). A site's number counts its element's sites in the structure's order.", "Spin–orbit coupling is left out, which can move the gradients at and beside Te. In our tests it moved some heavy elements' by next to nothing, and Bi's in Bi₂Se₃ by over half."], "caution": "Some of these results are doubtful; see the notes after them.", "structure": {"cell": {"a": 4.604, "c": 11.229}, "sites": [["Ag", "1a", 0, 0, 0], ["Ba", "2g", 0, 0.5, 0.2443], ["Te", "1c", 0.5, 0.5, 0.5], ["Te", "1d", 0, 0, 0.5], ["Te", "2g", 0, 0.5, 0.8571]], "relaxed_in": "r²SCAN+rVV10", "starting_structure": "a calculated one from the Alexandria database"}, "values": {"sites": {"Ag": {"Vzz_1e21_V_per_m2": 2.09, "asymmetry": 0.0}, "Ba": {"Vzz_1e21_V_per_m2": 4.35, "asymmetry": 0.66, "Vzz_axis": "along c", "isotope": "137Ba", "quadrupole_coupling_size_MHz": 24.8, "highest_NQR_line_MHz": 13.3}, "Te1": {"Vzz_1e21_V_per_m2": -64.4, "asymmetry": 0.0}, "Te2": {"Vzz_1e21_V_per_m2": -63.0, "asymmetry": 0.0}, "Te3": {"Vzz_1e21_V_per_m2": -16.6, "asymmetry": 0.91}}}, "ground_state": {"method": "r²SCAN+rVV10", "program": "dft", "energy_above_hull_meV_per_atom": 29, "magnetic_order": "none"}, "notes_on_the_results": {"notes": ["At Ag, Te1, Te2 and Te3, a coarser mesh of k-points may change the gradient by up to a quarter, or by 0.04 × 10²¹ V/m² where it is small.", "Where the asymmetry is near 1, Vzz's sign and axis say little.", "The remaining notes are on the crystal's structure and ground state.", "Spin–orbit coupling takes the ground state's density of states at the Fermi level from 0.40 to 0.31 per eV per atom."]}, "run_times": {"this_property": ["r²SCAN+rVV10 single point with electric field gradients, 2 runs (7 atoms): 14 s (768 k-points) and 21 s (1,620 k-points) on 16 vCPUs (AMD EPYC)."]}}